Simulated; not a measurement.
{"formula": "Ti2GaN", "space_group": "P6_3/mmc", "property": "the elastic constants, and the bulk, shear and Young's moduli", "method": {"name": "small strains, starting from the crystal as relaxed in r²SCAN+rVV10", "program": "our DFT code", "run_in": "r²SCAN+rVV10", "as_run": ["Our DFT code strained the relaxed crystal, in r²SCAN+rVV10."], "in_general": "The cell is strained slightly along each independent direction, its atoms are relaxed, and the elastic constants are read from the stresses, in the ground state's own method and magnetic order. The moduli are Hill's means for a dense polycrystal at 0 K. They say how a perfect crystal gives at first, and nothing of when it yields or breaks. Our DFT code, VASP or ABINIT gives the forces and stresses, and our own scripts fit the constants to them. Outside our DFT code they also relax the atoms, and they correct VASP's stress for its cutoff."}, "notes": ["Our DFT code strained the relaxed crystal, in r²SCAN+rVV10."], "structure": {"cell": {"a": 2.99, "c": 13.222}, "sites": [["Ti", "4f", "1/3", "2/3", 0.5871], ["Ga", "2c", "1/3", "2/3", 0.25], ["N", "2a", 0, 0, 0]], "relaxed_in": "r²SCAN+rVV10", "starting_structure": "a calculated one from the Materials Project"}, "values": {"bulk_modulus_in_GPa": 176, "shear_modulus_in_GPa": 123, "Young's_modulus_in_GPa": 299}, "notes_on_the_results": {"notes": ["Elastic constants in GPa (atoms relaxed under strains of about 2%, x along a and y in the plane of a and b): C₁₁ = 333, C₁₂ = 84.0, C₁₃ = 109, C₃₃ = 310, C₄₄ = 134.", "A polycrystal, by Hill's mean: bulk modulus 176 GPa, shear modulus 123 GPa, Young's modulus 299 GPa, Poisson's ratio 0.22."]}, "run_times": {"this_calculation": ["Our DFT code, r²SCAN+rVV10 relaxation in a fixed cell for the elastic constants, 4 runs (8 atoms, 2,645 k-points): from 13 s (3 steps) to 2.3 min (5 steps) on 16 vCPUs, summing to 3.9 min."]}}